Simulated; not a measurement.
{"formula": "HfPtZn2", "space_group": "F-43m", "property": "plasma frequency and Fermi velocity", "method": {"name": "r²SCAN", "program": "The DFT code and BoltzTraP2 26.3.1", "known_error": "In our tests on 28 metals, its plasma frequencies missed the measured ones by 13% in the median and were mostly too high, most of all in the magnets Fe and FeSn, at 1.7 and 2.6 times the measured."}, "notes": ["BoltzTraP2 interpolated the bands from 120 irreducible k-points. The sums over the Fermi surface are at 300 K, without spin–orbit coupling. The plasma frequency is Drude's, unscreened. All electrons are taken to have one mean free path λ, which isn't calculated. Correlations that make electrons heavier are left out."], "caution": "The crystal's structure or ground state is in some doubt; see the notes after the results.", "structure": {"cell": {"a": 6.333}, "sites": [["Hf", "4a", 0, 0, 0], ["Pt", "4c", 0.25, 0.25, 0.25], ["Zn", "4b", 0.5, 0.5, 0.5], ["Zn", "4d", 0.75, 0.75, 0.75]], "relaxed_in": "r²SCAN", "starting_structure": "a calculated one from the Open Quantum Materials Database"}, "values": {"plasma_frequency_eV": 3.61, "rms_fermi_velocity_1e5_m_per_s": 4.47, "resistivity_times_mean_free_path_1e-16_ohm_m2": 18.5}, "ground_state": {"method": "r²SCAN", "program": "dft", "energy_above_hull_meV_per_atom": 79, "magnetic_order": "none"}, "notes_on_the_results": {"notes": ["On their own k-mesh, these sums have 0.40 states per eV and atom at the Fermi level.", "The remaining notes are on the crystal's structure and ground state.", "Another structure of this formula, one from OQMD in space group Cmcm, lies 59 meV per atom below the crystal."]}, "run_times": {"this_property": ["r²SCAN single point with band energies, 3 runs (4 atoms, 9×9×9 k-mesh): from 8 s (bands at 120 k-points) to 39 s (bands at 320 k-points) on 4 vCPUs (Intel Xeon), summing to 65 s.", "BoltzTraP2, band interpolation and Boltzmann transport, 2 runs (4 atoms, 3 bands): 8 s (56 irreducible k-points) and 8 s (120 irreducible k-points) on 4 vCPUs (Intel Xeon).", "Together these used 5.4 vCPU-minutes."]}}